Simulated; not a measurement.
{"formula": "ZrTi6Mo2", "space_group": "P-3m1", "property": "orbital make-up of the electronic states", "method": {"name": "r²SCAN, with Löwdin's projections of the states", "program": "our DFT code", "known_error": "In our tests on 61 crystals, our DFT code and VASP agreed within 0.05 eV on a centre and 1 point on a share nine times in ten, but another choice of orbitals often changes a share by 10 to 60% of itself, and typically moves a centre by 0.1 eV, or by 0.3 for an early metal's d and 0.7 for a metal's p."}, "notes": ["Our DFT code projects the states on free atoms' orbitals, made orthogonal by Löwdin's method, and our own script averages over energy, so counts and shares are approximate.", "A shell's centre is the mean energy of the middle 80% of its filled states, over all its element's atoms, and its marks are the means around their 10% and 90% points. Its count includes its share of the bonds, so a formally empty shell has one too.", "Energies are from the Fermi level, and states are counted down to −17 eV. A shell may have gaps between its marks, so its centre is a mean and needn't be a level. Weight in a distant band can pull a mark far out, and the centre too.", "Densities of states are of both spins, and are converged to about 5%, except beside narrow peaks and in dips. Those at the Fermi level are averaged over about 0.1 eV, so beside a steep edge they take in its tail.", "The rest of the states lies in shells that aren't named, such as most elements' outer s, or in no orbital, as between the atoms. Most metals' empty p shells aren't projected on, so their neighbours' counts and shares take in part of that weight."], "caution": "The crystal's structure or ground state is in some doubt; see the notes after the results.", "values": {"filled_shells": {"Zr 4d": {"electrons_per_atom": 3.3, "centre_eV": -1.34, "lower_mark_eV": -2.7, "upper_mark_eV": -0.4}, "Ti 3d": {"electrons_per_atom": 2.9, "centre_eV": -1.2, "lower_mark_eV": -2.7, "upper_mark_eV": -0.2}, "Mo 4d": {"electrons_per_atom": 5.5, "centre_eV": -1.91, "lower_mark_eV": -3.2, "upper_mark_eV": -0.6}}, "states_at_the_fermi_level_per_eV_per_atom": 1.11, "mean_states_per_eV_per_atom_in_ranges_from_the_fermi_level": {"−1.5 to 0 eV": 1.39, "−0.3 to 0 eV": 1.42, "0 to 0.3 eV": 0.97, "0 to 1.5 eV": 1.0}, "shares_at_the_fermi_level_percent": {"Ti 3d": 69, "Mo 4d": 13, "Zr 4d": 6, "the rest": 12}, "states_at_the_fermi_level_per_eV_per_atom_of_its_element": {"Zr 4d": 0.6, "Ti 3d": 1.14, "Mo 4d": 0.65}}, "structure": {"cell": {"a": 4.604, "c": 8.512}, "sites": [["Zr", "1a", 0, 0, 0], ["Ti", "2c", 0, 0, 0.3419], ["Ti", "2d", "1/3", "2/3", 0.1579], ["Ti", "2d", "1/3", "2/3", 0.7718], ["Mo", "2d", "1/3", "2/3", 0.4549]], "relaxed_in": "r²SCAN", "starting_structure": "a calculated one from the Alexandria database"}, "ground_state": {"method": "r²SCAN", "program": "our DFT code", "energy_above_hull_meV_per_atom": 80, "magnetic_order": "ferromagnetic", "kind_of_order_is_decided_in_this_method": false}, "notes_on_the_results": {"notes": ["Within 1.5 eV of the Fermi level the density of states, per eV and atom and averaged over about 0.1 eV, is highest (1.72) at −0.95 eV. It stays above half of that from −2.43 to +1.08 eV, which reaches beyond those 1.5 eV. Within 1.5 eV of the Fermi level it is lowest (0.63) at +1.35 eV.", "The remaining notes are on the crystal's structure and ground state.", "The magnetic order is undecided, since the lowest states are too close to rank with confidence. DFT often gives a metal weak moments that the real one lacks, so this one's may not be real."]}, "run_times": {"this_property": ["Our DFT code, r²SCAN single point with density of states (9 atoms, 324 k-points, 2,312-point k-mesh for the density of states, spin-polarised): 39 s on 16 vCPUs (AMD EPYC)."]}}